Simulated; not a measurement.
{"formula": "LiH", "space_group": "Fm-3m", "property": "an insulator's gap by GW with its levels iterated, and r²SCAN's screening held", "method": {"name": "evGW₀, starting from the crystal as relaxed in r²SCAN", "program": "VASP 6.6.1; our DFT code", "as_run": ["evGW₀, by VASP on top of our DFT code's G₀W₀, on the structure that r²SCAN relaxed in our DFT code, without spin–orbit coupling or phonons. The levels in G are iterated, while the orbitals and the screening stay r²SCAN's."], "by_quantity": ["band gap, least direct gap: evGW₀"], "in_general": "The quasiparticle levels are put back into the Green's function until they reproduce themselves, while the orbitals and the screening stay r²SCAN's. That suits s and p semiconductors, and fails where r²SCAN's bands are poor. Spin–orbit coupling and phonons are left out. On nine simple solids it missed measured gaps, with phonons' effect removed, by 0.1 eV on average and 0.4 at worst. Our DFT code calculates the first step and VASP the further cycles. Our own scripts extrapolate the first step in plane waves and k-points, add the cycles' change, and interpolate onto denser bands."}, "notes": ["evGW₀, by VASP on top of our DFT code's G₀W₀, on the structure that r²SCAN relaxed in our DFT code, without spin–orbit coupling or phonons. The levels in G are iterated, while the orbitals and the screening stay r²SCAN's.", "Convergence: the first step is our DFT code's, extrapolated in its k-mesh and basis. What the cycles add to it is VASP's, on 128 k-points with the screening cut off at 100 eV. The numerical error is about ±0.10 eV, its largest part from the first step's extrapolations."], "values": {"band_gap_by_evGW₀_in_eV": 5.76, "least_direct_gap_by_evGW₀_in_eV": 5.76}, "structure": {"cell": {"a": 4.006}, "sites": [["Li", "4a", 0, 0, 0], ["H", "4b", 0.5, 0.5, 0.5]], "relaxed_in": "r²SCAN", "starting_structure": "a measured one, of the deuterated compound, from the Crystallography Open Database"}, "notes_on_the_results": {"notes": ["Band gap by evGW₀: 5.76 eV, direct, at X.", "Between the two edge states r²SCAN gives a gap of 3.63 eV, one step of GW from it gives 5.46 and evGW₀ gives 5.76.", "One step keeps only the share Z of the correction, 0.78 at the top and 0.82 at the bottom, and iterating the levels restores part of the rest."], "on_the_method": {"caveats": ["The numerical error is about ±0.10 eV, its largest part from the first step's extrapolations."], "uncertainty_of_the_calculation": {"band gap": "0.1 eV"}}}, "run_times": {"this_calculation": ["Our DFT code, G₀W₀@r²SCAN quasiparticle energies with their ground state, 7 runs (2 atoms): from 1 s (3×3×3 k-mesh, 39 bands, 100 eV screening cutoff) to 47 s (8×8×8 k-mesh, 39 bands, 100 eV screening cutoff) on 4 vCPUs (Intel Xeon), summing to 98 s.", "Our DFT code, G₀W₀@r²SCAN quasiparticle energies with their ground state (2 atoms, 13×13×13 k-mesh, 39 bands, 100 eV screening cutoff): 2.1 min on 16 vCPUs (Intel Xeon).", "Our DFT code, r²SCAN single point with band energies (2 atoms, 8×8×8 k-mesh, bands at 126 k-points): 1 s on 4 vCPUs (Intel Xeon)."]}}